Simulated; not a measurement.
{"step": "SiHF2* → SiHF* + F*", "face": "W(110)", "about": "Part of a network of reactions for the thermal atomic layer deposition of W on itself. The slab was cut from the crystal at rev-vdW-DF2's lattice (a = 3.172 Å), and is 6.7 Å thick, with its lowest 50% of atoms held. In rev-vdW-DF2's tests of this slab with Cl, CO and an adatom, a finer k-mesh than the energies' moved an energy of adsorption by up to 0.04 eV (2.1%), a wider cell (where the site was the same) by 0.010 eV (0.5%), and more held layers by 0.02 eV (0.8%), where the percentages are of those energies' mean size.", "method": "Plane-wave PAW DFT in our DFT code. rev-vdW-DF2 made the structures and vibrations, from starts that learned potentials proposed, and r²SCAN+rVV10, optB88-vdW and RPBE are single points on those structures. optB88-vdW is close kin to rev-vdW-DF2, so their agreement shows little, and RPBE has no dispersion, so it binds large fragments too weakly. A star marks what is adsorbed. Each fragment is alone in its cell on a clean face, where a film that grows is crowded and rough. Energies are electronic, with no zero-point energy unless they say so. The slab is W64, with its lowest 32 atoms held, in a cell of 1.14 nm² by 22.5 Å, with a dipole correction. Its k-mesh is 3×3 for structures and 3×3 for energies, which are extrapolated from a Gaussian smearing of 0.2 eV. Each energy had a search for lower electronic states. rev-vdW-DF2's also tested for a magnet, and the other methods have spin only where it found one. Wavenumbers are with the slab held still, so by the reduced mass the stretch of a bond to one of its atoms is too low, by up to about half where that atom is much the lighter. Reactants and products are each at their lowest found, and apart, from runs that aren't among those timed here. Atoms count as bonded within 1.22 times the sum of their covalent radii plus 0.1 Å, and hollows of different stacking aren't told apart.", "search": "The learned potential PET-MAD began 18 scans and 40 guesses with the bonds half made, and refined the lowest, which it also tried at 24 other places. Another learned potential climbed from 32 copies of the lowest tops. DFT tried 2 of the lowest paths, and a lower one may exist. Moves between sites and conformers are taken to be faster than the step. One calculator jumped between all these structures, which is the likely cause of any warning on its trajectory's energy.", "known_errors": ["Against 15 barriers of small molecules on Ru, Rh, Ir and NiAl, derived from measurements (three are those of functionals that match molecular beams, one of them RPBE), the mean absolute error was 0.41 eV (46% of the mean size) in rev-vdW-DF2, 0.50 (55%) in r²SCAN+rVV10, 0.35 (39%) in optB88-vdW and 0.16 (18%) in RPBE. On average rev-vdW-DF2 put the 7 from the gas 0.56 eV (77%) too low, the 5 splittings on the surface 0.29 eV (31%) too low and the 3 recombinations 0.28 eV (22%) too high. In rev-vdW-DF2, 29 differences between them of over 0.2 eV (0.87 on average) were 58% off, and 86% had the right sign. So rev-vdW-DF2 missed our pass mark (0.2 eV and 25%, with differences under 50% off and 85% right in sign). RPBE met it. Trends between faces are barely tested. No measured case had a halogen, a precursor or a large ligand, or was on Mo or a silicide.", "A random 162 steps were searched again on PET-MAD alone, about three times as hard and from another seed. In rev-vdW-DF2 its top was over 0.1 eV lower (about 14% of a typical barrier) in 24, and that much higher in 11. Only 10 of the lower ones were converged saddles that lead to the products, and those were at most 0.5 eV lower.", "As a test of the program alone, VASP made r²SCAN+rVV10 single points on the same structures for 1099 steps of smaller fragments without spin. Its barriers differed from our DFT code's by a mean 0.004 eV (0.6% of their mean size), and by at most 0.03."], "outcome": "The top is a saddle that was converged on DFT's forces, with a negative curvature along its mode. DFT relaxations from its two sides gave the structures before and after it. Those could stop at 0.05 eV/Å, so either may be a shelf and no true minimum.", "top_above_the_reactants_eV": {"rev-vdW-DF2": 0.29, "r²SCAN+rVV10": 0.32, "optB88-vdW": 0.31, "RPBE": 0.3, "range": "0.03 eV, 10% of their mean size (0.03 eV without RPBE)"}, "reaction_energy_eV": {"rev-vdW-DF2": -0.08, "r²SCAN+rVV10": -0.12, "optB88-vdW": -0.05, "RPBE": -0.04, "range": "0.08 eV, of values near zero (0.07 eV without RPBE)", "signs": "agree"}, "rates": {"about": "By transition-state theory, at kT/h over the highest in free energy of the top and the two sides, with no tunnelling, diffusion or count of equivalent paths. Where two fragments meet, a constant is per site, and is to be multiplied by both coverages. The adsorbate's atoms vibrate harmonically on a rigid slab, with imaginary modes and those under 50 cm⁻¹ raised to that, which understates the entropy of what is loosely bound.", "°C": [200, 300, 400], "forward": {"rev-vdW-DF2_zero_point_change_to_the_top_eV": -0.03, "rev-vdW-DF2_prefactor_over_the_top_at_300_°C_per_s": "3.7e+12", "log10_rate_constant_per_s": {"rev-vdW-DF2": [9.7, 10.2, 10.6], "r²SCAN+rVV10": [9.4, 10.0, 10.4], "optB88-vdW": [9.5, 10.1, 10.5], "RPBE": [9.6, 10.2, 10.6], "range": [0.3, 0.2, 0.2], "range_without_RPBE": [0.3, 0.2, 0.2]}}, "backward": {"rev-vdW-DF2_zero_point_change_to_the_top_eV": 0.01, "rev-vdW-DF2_prefactor_over_the_top_at_300_°C_per_s": "1.1e+12", "log10_rate_constant_per_s": {"rev-vdW-DF2": [7.9, 8.7, 9.1], "r²SCAN+rVV10": [7.2, 8.1, 8.7], "optB88-vdW": [8.0, 8.7, 9.2], "RPBE": [8.3, 8.9, 9.4], "range": [1.1, 0.8, 0.7], "range_without_RPBE": [0.8, 0.6, 0.5]}}}, "in_rev-vdW-DF2": {"apart": {"SiHF2*": "F to 1 W; Si to 4 W; H to 1 W", "F*": "F to 2 W", "SiHF*": "Si to 4 W; H to 1 W"}, "along_the_path": {"before": {"eV_against_the_top_on_the_structures_mesh": -0.3, "parting_F1–Si2_Å": 1.69, "bonded": "F to 1 W; Si to 4 W; H to 1 W"}, "top": {"eV_against_the_top_on_the_structures_mesh": 0.0, "parting_F1–Si2_Å": 2.25, "bonded": "F to 1 W; Si to 4 W; H to 1 W"}, "after": {"eV_against_the_top_on_the_structures_mesh": -0.17, "parting_F1–Si2_Å": 3.09, "bonded": "F to 1 W; Si to 4 W; H to 1 W"}}, "at_the_top": {"bonds_to_the_slab_Å": {"F1–W(s)": [2.02], "Si2–W(s)": [2.45, 2.5, 2.86, 2.88], "H3–W(s)": [1.83]}, "own_bonds_Å": {"F1–Si2": 2.25, "Si2–H3": 1.72, "Si2–F4": 1.6}, "bader_charge_e": -0.88, "bader_charges_e": {"F1": -0.71, "Si2": 1.19, "H3": -0.51, "F4": -0.84}, "work_function_eV": {"clean": 5.02, "with_it": 5.38}, "d_band_centre_of_the_bonded_atoms_when_clean_eV": 0.0, "largest_move_of_a_slab_atom_Å": 0.19, "wavenumbers_cm-1": "198i 94 123 153 197 240 299 456 478 875 1042 1615", "structure_Å": "F1 0.00 0.00 2.19; Si2 1.88 -1.19 1.87; H3 0.65 -2.39 1.83; F4 2.07 -1.28 3.46; W(s) -0.02 0.11 0.18; W(s) 0.90 -2.57 0.03; W(s) 3.68 -2.52 0.05; W(s) 2.78 0.12 0.01"}}, "run_times": ["a search for a fragment's poses with the learned potential PET-MAD (68 atoms): 550 s on 16 vCPUs (Intel Xeon).", "a search for a step's saddles with the learned potential PET-MAD (68 atoms): 519 s on 16 vCPUs (AMD EPYC).", "rev-vdW-DF2 search for a saddle and its ends in our DFT code, with the learned potential PET-MAD choosing the steps (68 atoms): 719 s on 16 vCPUs (AMD EPYC).", "rev-vdW-DF2 relaxation of a slab in our DFT code (64 atoms): 78 s on 16 vCPUs (Intel Xeon).", "rev-vdW-DF2 single point on a slab in our DFT code, with a search for lower electronic states, 3 runs (64 to 68 atoms): 35 to 337 s each on 16 vCPUs (AMD EPYC).", "r²SCAN+rVV10 single point on a slab in our DFT code, with a search for lower electronic states, 2 runs (64 to 68 atoms): 196 to 224 s each on 16 vCPUs (Intel Xeon).", "optB88-vdW single point on a slab in our DFT code, with a search for lower electronic states, 2 runs (64 to 68 atoms): 54 to 75 s each on 16 vCPUs (AMD EPYC).", "RPBE single point on a slab in our DFT code, with a search for lower electronic states, 2 runs (64 to 68 atoms): 36 s each on 16 vCPUs (AMD EPYC).", "searches for saddles and their ends with a learned potential, and not DFT (68 atoms): 14 s on one shared H100.", "rev-vdW-DF2 force constants of an adsorbate by finite differences in our DFT code (68 atoms): 997 s on 16 vCPUs (Intel Xeon)."]}